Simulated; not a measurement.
{"formula": "CaVRh2", "space_group": "P4/mmm", "property": "electric field gradients and quadrupole couplings", "method": {"name": "r²SCAN", "program": "dft", "known_error": "In our tests on 74 crystals, none a known magnet or with a U, 83 quadrupole couplings lay typically 10% from the measured ones, but small ones can be far off, and in four salts with nearly degenerate d orbitals Fe's Mössbauer splittings were mostly 1.6 to 3 times too large."}, "notes": ["The gradients are for atoms at rest. Vzz is the tensor's principal value of largest size. A coupling is the size of eQVzz/h, for the isotope's tabulated quadrupole moment Q (Stone, IAEA, INDC(NDS)-0833, 2021).", "The gradients are those of the magnetic state, whose order, uneven filling of the orbitals or slight distortion can give a site a gradient or an asymmetry that the structure's symmetry forbids. Where it makes a site's atoms differ, the largest is given. An NQR line leaves out the hyperfine field of that order, which would split it.", "The remaining notes are on the crystal's structure and ground state.", "r²SCAN can give a metal moments that are too large, or that the real one lacks, and can choose the wrong order."], "caution": "Some of these results are doubtful; see the notes after them.", "values": {"sites": {"Ca": {"Vzz_1e21_V_per_m2": -4.48, "asymmetry": 0.0, "isotope": "43Ca", "quadrupole_coupling_size_MHz": 4.42, "highest_NQR_line_MHz": 0.948}, "V": {"Vzz_1e21_V_per_m2": -0.84, "asymmetry": 0.0, "Vzz_axis": "along c", "isotope": "51V", "quadrupole_coupling_size_MHz": 1.06, "highest_NQR_line_MHz": 0.227}, "Rh": {"Vzz_1e21_V_per_m2": -3.37, "asymmetry": 0.0}}}, "structure": {"cell": {"a": 3.026, "c": 7.236}, "sites": [["Ca", "1a", 0, 0, 0], ["V", "1b", 0, 0, 0.5], ["Rh", "2h", 0.5, 0.5, 0.3047]], "relaxed_in": "r²SCAN", "starting_structure": "a calculated one from the Alexandria database"}, "ground_state": {"method": "r²SCAN", "program": "dft", "energy_above_hull_meV_per_atom": 48, "magnetic_order": "ferromagnetic"}, "notes_on_the_results": {"notes": ["By Löwdin's projections, V's d orbitals hold 3.76 electrons, and dxy + dx²−y² − (dxz + dyz)/2 − dz² is −0.03, with z along the axis of Vzz. These counts move charge from anions to cations, so they compare only between sites with like neighbours, and to about 0.03 electron. A positive imbalance makes Vzz more positive, but uneven p orbitals, which aren't counted, often outweigh it.", "At Ca and Rh, a coarser mesh of k-points may change the gradient by up to a quarter, or by 0.04 × 10²¹ V/m² where it is small."]}, "run_times": {"this_property": ["r²SCAN single point with electric field gradients, 2 runs (4 atoms, spin-polarised): 28 s (5,776 k-points) and 67 s (14,872 k-points) on 16 vCPUs (AMD EPYC).", "r²SCAN single point (4 atoms, 3,872 k-points, spin-polarised): 81 s on 4 vCPUs (AMD EPYC).", "Together these used 31 vCPU-minutes."]}}